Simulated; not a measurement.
{"formula": "MnIr4Al5", "space_group": "P4/mmm", "property": "plasma frequency and Fermi velocity", "method": {"name": "r²SCAN", "program": "The DFT code and BoltzTraP2 26.3.1", "known_error": "In our tests on 28 metals, its plasma frequencies missed the measured ones by 13% in the median and were mostly too high, most of all in the magnets Fe and FeSn, at 1.7 and 2.6 times the measured."}, "notes": ["BoltzTraP2 interpolated the bands from 544 irreducible k-points. The sums over the Fermi surface are at 300 K, without spin–orbit coupling. The plasma frequency is Drude's, unscreened. All electrons are taken to have one mean free path λ, which isn't calculated. Correlations that make electrons heavier are left out.", "These are the figures of the magnetic order that is given, and can change much with that order.", "The remaining notes are on the crystal's structure and ground state.", "r²SCAN can give a metal moments that are too large, or that the real one lacks, and can choose the wrong order."], "values": {"plasma_frequency_eV": 3.75, "rms_fermi_velocity_1e5_m_per_s": 6.58, "resistivity_times_mean_free_path_1e-16_ohm_m2": 25.1, "lowest_plasma_frequency_eV": 2.92, "highest_plasma_frequency_eV": 4.11, "resistivity_times_mean_free_path_along_best_axis_1e-16_ohm_m2": 20.9, "resistivity_times_mean_free_path_along_worst_axis_1e-16_ohm_m2": 41.6}, "structure": {"cell": {"a": 2.949, "c": 15.527}, "sites": [["Mn", "1a", 0, 0, 0], ["Ir", "2g", 0, 0, 0.2054], ["Ir", "2g", 0, 0, 0.4023], ["Al", "1d", 0.5, 0.5, 0.5], ["Al", "2h", 0.5, 0.5, 0.1047], ["Al", "2h", 0.5, 0.5, 0.3026]], "relaxed_in": "r²SCAN", "starting_structure": "a calculated one from the Alexandria database"}, "ground_state": {"method": "r²SCAN", "program": "dft", "energy_above_hull_meV_per_atom": 35, "magnetic_order": "antiferromagnetic"}, "notes_on_the_results": {"notes": ["The plasma frequency is 4.11 eV in the ab plane and 2.92 along c, with a root mean square of 3.75. On their own k-mesh, these sums have 0.17 states per eV and atom at the Fermi level.", "The resistivity times λ is 20.9 × 10⁻¹⁶ Ω m² in the ab plane and 41.6 along c, with a harmonic mean of 25.1."]}, "run_times": {"this_property": ["r²SCAN single point with band energies, 8 runs (20 atoms, 338 k-points, spin-polarised): from 20 s (bands at 45 k-points) to 1.9 min (bands at 272 k-points) on 16 vCPUs (AMD EPYC), summing to 8.6 min.", "BoltzTraP2, band interpolation and Boltzmann transport, 4 runs (20 atoms, 30 bands): from 7 s (45 irreducible k-points) to 21 s (544 irreducible k-points) on 4 vCPUs (AMD EPYC), summing to 53 s.", "Together these used 2.3 vCPU-hours."]}}